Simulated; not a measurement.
{"formula": "RbMoO(PO4)Cl", "space_group": "P4/nmm", "property": "relaxed structure and formation energy", "method": {"name": "r²SCAN+U (U = 2.7 eV on Mo)", "program": "dft", "known_error": "On oxides and halides with a U in our tests, it missed measured formation enthalpies by 0.03 eV per atom and volumes by 1% on average. Its competing phases and elements may have used any of our builds. Put on one zero, their energies agreed within 0.13 meV per atom in nine of ten, but about one magnetic run in fifty ended in another state."}, "notes": ["A learned potential took the relaxation's first steps, and DFT finished it. No distortion of lower symmetry was looked for, except any that an order of spins or orbitals brings, so the crystal may be unstable against one.", "The hull is built from a list of measured and predicted phases of these elements, in the same method. Most of those were relaxed by a learned potential and then loosely by DFT, which in a few left the potential's cell as it was.", "The energies of the metals with a U, and of O₂, F₂ and Cl₂, each have a shift that is fitted to measured formation enthalpies.", "A label such as O1 counts that element's sites, in the structure's order.", "The formation energy is relative to bcc Rb, Mo's fitted energy, black P (measured enthalpies usually start from red P or else from white P, which lies higher), O₂'s fitted energy and Cl₂'s fitted energy.", "Our list of phases has no other structure of this formula, so none was compared.", "Its gap is called direct or indirect in the zone of the magnetic cell, which is twice as large as the crystal's primitive cell and folds its bands.", "The gap in r²SCAN+U may be too narrow, but a U on Mo or W can also open a gap in a crystal that is really a metal.", "r²SCAN+U can choose the wrong magnetic order, or give one to a crystal that really has none.", "A U can give moments to a compound with one d electron that really has none, as it does the metal SrVO₃, and VO₂, whose ions really pair."], "caution": "Some of these results are doubtful; see the notes after them.", "structure": {"origin_choice": 2, "cell": {"a": 6.486, "c": 7.547}, "sites": [["Rb", "2a", 0.75, 0.25, 0], ["Mo", "2c", 0.25, 0.25, 0.4121], ["P", "2b", 0.75, 0.25, 0.5], ["O", "2c", 0.25, 0.25, 0.6321], ["O", "8i", 0.25, 0.5618, 0.3764], ["Cl", "2c", 0.25, 0.25, 0.0649]], "relaxed_in": "r²SCAN+U (U = 2.7 eV on Mo)", "before_relaxation": {"source": "a calculated one from the Materials Project", "space_group": "P4/nmm", "origin_choice": 2, "cell": {"a": 6.574, "c": 7.638}, "sites": [["Rb", "2a", 0.75, 0.25, 0], ["Mo", "2c", 0.25, 0.25, 0.4092], ["P", "2b", 0.75, 0.25, 0.5], ["O", "2c", 0.25, 0.25, 0.6322], ["O", "8i", 0.25, 0.5631, 0.3762], ["Cl", "2c", 0.25, 0.25, 0.0674]]}}, "values": {"formation_energy_eV_per_atom": -2.256, "energy_above_hull_meV_per_atom": 0, "band_gap_eV": 2.33, "gap_is_direct": true, "least_direct_gap_eV": 2.33, "density_g_per_cm3": 3.43, "volume_Å3_per_atom": 17.64, "magnetic_order": "antiferromagnetic", "kind_of_order_is_decided_in_this_method": true, "net_moment_μB_per_formula_unit": 0.0, "dimensions_of_bonding": 3, "is_polar": false, "nearest_neighbours_Å": {"P–O": 1.54, "Mo–O": 1.66, "Mo–Cl": 2.62, "Rb–O": 3.09}, "neighbours": {"Rb": "4 O at 3.09 Å and 4 Cl at 3.28 Å", "Mo": "5 O (1 at 1.66 and 4 at 2.04 Å) and 1 Cl at 2.62 Å [MoO₅Cl octahedron, uneven bonds, angles 82 to 98°]", "P": "4 O at 1.54 Å", "O1": "1 Mo at 1.66 Å", "O2": "1 P at 1.54 Å, 1 Mo at 2.04 Å (P–O–Mo 135°) and 1 Rb at 3.09 Å", "Cl": "1 Mo at 2.62 Å and 4 Rb at 3.28 Å"}, "lowest_mixture_of_other_formulas": [{"formula": "MoO(PO4)", "space_group": "P4/n", "share_of_atoms": 0.778, "formation_energy_eV_per_atom": -2.251, "structure_is_from": "the Materials Project"}, {"formula": "RbCl", "space_group": "Fm-3m", "share_of_atoms": 0.222, "formation_energy_eV_per_atom": -2.213, "structure_is_from": "the Materials Project"}], "energy_above_that_mixture_meV_per_atom": -14}, "measured": ["The measured magnetic order is antiferromagnetic, columnar, with k = (1/2, 1/2, 1/2), at 1.5 K, by neutron diffraction, on a powder (Ishikawa et al., arXiv:1702.02660, 2017).", "The measured ordered moment of its Mo atoms is 0.53 μB, at 1.5 K, by neutron diffraction, on a powder (Ishikawa et al., arXiv:1702.02660, 2017).", "The measured Néel temperature is 7.8 K, by heat capacity, on a single crystal (Ishikawa et al., arXiv:1702.02660, 2017).", "The measured direction of the moments is in the basal plane, by neutron diffraction, on a powder (quoted by Yang et al., arXiv:1705.06433, 2017).", "A real order can be non-collinear, or repeat over a longer distance than any of the few arrangements that are calculated.", "An ordered moment that is measured by neutrons includes the orbital part, and in an antiferromagnet is lowered by zero-point fluctuations of the spins, while a calculated one is the spin within a sphere."], "notes_on_the_results": {"notes": ["Through its 5 O and 1 Cl, Mo shares corners with 4 P. Through its 4 O, P shares corners with 4 Mo. That count leaves out Rb.", "The relaxed crystal is itself among the listed phases, one from the Materials Project, and the Materials Project or the COD lists a sample in its space group.", "Occupations of the d shells' natural orbitals, out of 1 for each spin, with U = 2.7 eV on Mo: Mo, majority 0.97, 0.44, 0.36 × 2, 0.33 and minority 0.40, 0.32, 0.29 × 2, 0.17.", "The electrons with a U may settle in several states, and this is the lowest that a search found in this cell."]}, "run_times": {"relaxation_and_ground_state": ["r²SCAN+U single point, 10 runs: from 9 s (18 atoms, 36 k-points, light settings) to 26 s (36 atoms, 18 k-points, spin-polarised, light settings) on 4 vCPUs (AMD EPYC), summing to 3.0 min.", "r²SCAN+U single point, 6 runs (spin-polarised): from 10 s (36 atoms, 16 k-points, light settings) to 20 s (36 atoms, 4×4×4 k-mesh) on 16 vCPUs (AMD EPYC), summing to 78 s.", "r²SCAN+U search for the lowest filling of the orbitals, 2 runs (spin-polarised, light settings): 32 s (18 atoms, 8 k-points) and 33 s (36 atoms, 9 k-points) on 4 vCPUs (AMD EPYC).", "r²SCAN+U relaxation (18 atoms, 36 k-points, spin-polarised, 6 steps): 11 s on 16 vCPUs (AMD EPYC).", "r²SCAN+U single point with band energies, 3 runs (36 atoms, 4×4×4 k-mesh, spin-polarised): from 25 s (bands at 11 k-points) to 45 s (bands at 56 k-points) on 16 vCPUs (AMD EPYC), summing to 1.8 min.", "Together these used 69 vCPU-minutes."]}}